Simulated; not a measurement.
{"material": "Ce(111) on N-ended Ta₂N(0001) (ε-Fe₂N structure)", "family": "metal films on ceramics with which they would react", "design": {"metal": "Ce(111)", "substrate": "Ta2N(0001):N"}, "method": "The DFT code. r²SCAN+rVV10 with PAW at 450 eV, with spin where the film is Fe, Co, Ni or Cr. A film of four planes (six for Ga, Sb and Bi) is strained to share a cell with the ceramic's slab, usually of up to 140 atoms. PET-MAD picks the best of 16 placings, and DFT relaxes the ceramic's upper half and the film's two nearest planes, with the rest of the film rigid. Barriers use the bulk's HSE06 band edges. Each material's crystal, surface energy and band edges were calculated once beforehand, and aren't among a design's timed runs.", "check_against_measurements": {"summary": "This method failed its check. On 45 pairs that would react, changes in the work of adhesion were 1.3 J/m² from those of liquid drops, mostly read at second hand, where 0.45 was allowed and predicting none gives 0.94. Under half of the large changes had the right sign. The drops' works were divided by 0.78, for temperature. A real drop lies on the products of its reaction, while this film lies on the unreacted crystal. The angle was not scored, and the height and any barrier are unchecked.", "properties": {}}, "no_result": "A structure did not settle.", "run_times": ["search of a film's placings with PET-MAD (172 atoms): 114 s on 16 vCPUs (Intel Xeon).", "r²SCAN+rVV10 relaxation of a slab, 12 runs (64 to 172 atoms): 4,941 to 9,063 s each on 16 vCPUs (AMD EPYC, Intel Xeon).", "r²SCAN+rVV10 relaxation of a slab (108 atoms): 132 s on 16 vCPUs (AMD EPYC)."]}